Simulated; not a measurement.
{"series": "Capture at the levels of Tc_Si in 4H-SiC", "what_changes": "the charge", "about": "These values are gathered from the members' own records, and the series may have further members that aren't given here. A pair of members is compared in the methods that have both. The methods disagree on it if two put it in opposite orders, each by more than any stated margin, and it's otherwise too close to tell if one is within that margin. Signs are counted likewise. A percentage is null where the mean size is within the margin. Agreement between methods doesn't show that they're right.", "quantities": [{"quantity": "the level above the valence band, in eV", "methods_and_checks": ["DFT, in supercells of 120 to 224 sites, with the screened hybrid HSE06, r²SCAN with 1/ε∞ of exact exchange (DD-r²SCAN), the middle-range hybrid HISS and plain r²SCAN. Each has its own band edges and its own curves, along the line between the two charges' minima. A small v is a vacancy. HSE06's levels passed their lab check, missing 55 measured ones, mostly in Si, Ge and GaN, by 0.13 eV on average (10% of the gap), while HISS's and r²SCAN's failed it. HSE06's differences within a host missed by 0.14 eV, nearly their own mean size, its only three in oxides were about 0.4 eV too shallow, and no gate oxide or silicon nitride was checked."], "members": [{"member": "(+1/0)", "note": "It lies on the quasi-cubic site of Si.", "HSE06": 1.62, "DD-r²SCAN": 1.85, "HISS": 1.83, "r²SCAN": 1.39}, {"member": "(0/-1)", "note": "It lies on the hexagonal site of Si.", "HSE06": 2.42, "DD-r²SCAN": 2.6, "HISS": 2.75, "r²SCAN": 2.04}], "agreement": {"margin": 0.03, "all methods": {"on_each_member's_sign": {"agree": 2, "disagree": 0}, "on_each_pair's_order": {"disagree": 0}}, "DD-r²SCAN against HSE06": {"on_each_member's_sign": {"agree": 2, "disagree": 0}, "on_each_pair's_order": {"disagree": 0}, "mean_difference": 0.205, "mean_absolute_difference_as_percent_of_the_mean_size": 10.1, "mean_absolute_difference_in_changes_between_members_as_percent_of_their_mean_size": 6.2}, "HISS against HSE06": {"on_each_member's_sign": {"agree": 2, "disagree": 0}, "on_each_pair's_order": {"disagree": 0}, "mean_difference": 0.27, "mean_absolute_difference_as_percent_of_the_mean_size": 13.4, "mean_absolute_difference_in_changes_between_members_as_percent_of_their_mean_size": 15.0}, "r²SCAN against HSE06": {"on_each_member's_sign": {"agree": 2, "disagree": 0}, "on_each_pair's_order": {"disagree": 0}, "mean_difference": -0.305, "mean_absolute_difference_as_percent_of_the_mean_size": 15.1, "mean_absolute_difference_in_changes_between_members_as_percent_of_their_mean_size": 18.7}}}, {"quantity": "the mean of the two charges' relaxation energies, in eV", "methods_and_checks": ["DFT, in supercells of 120 to 224 sites, with the screened hybrid HSE06, r²SCAN with 1/ε∞ of exact exchange (DD-r²SCAN), the middle-range hybrid HISS and plain r²SCAN. Each has its own band edges and its own curves, along the line between the two charges' minima. A small v is a vacancy. These missed their lab check: 20 in HSE06, mostly in GaN, were too large by 0.17 eV on average (53% of their mean), as an offset and not a factor, though changes within a host were good to 28%."], "members": [{"member": "(+1/0)", "note": "It lies on the quasi-cubic site of Si.", "HSE06": 0.25, "DD-r²SCAN": 0.26, "r²SCAN": 0.24}, {"member": "(0/-1)", "note": "It lies on the hexagonal site of Si.", "HSE06": 0.24, "DD-r²SCAN": 0.24, "HISS": 0.27, "r²SCAN": 0.21}]}, {"quantity": "the classical barrier to capturing an electron, in eV, where the level is in the gap and the curves give one under 2.5", "methods_and_checks": ["DFT, in supercells of 120 to 224 sites, with the screened hybrid HSE06, r²SCAN with 1/ε∞ of exact exchange (DD-r²SCAN), the middle-range hybrid HISS and plain r²SCAN. Each has its own band edges and its own curves, along the line between the two charges' minima. A small v is a vacancy. These missed their lab check: half of 16 in HSE06 were 0.12 to 2.3 eV where the measured activation energy is under 0.09, so a high one doesn't show that the real capture is slow."], "members": [{"member": "(+1/0)", "note": "It lies on the quasi-cubic site of Si. HSE06's and HISS's rest on an extended curve."}, {"member": "(0/-1)", "note": "It lies on the hexagonal site of Si."}]}]}